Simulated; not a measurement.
{"step": "Si–Ge + H₂O → Si–OH + H–Ge", "site": "a vacancy of O", "place": "0.5 Å into the amorphous SiO₂ from interface 1, Ge(001) under SiO₂", "stack": "SiO₂ on Ge(001)", "series": ["the reactions of one O vacancy (at O147, a vacancy of O) in a stack of SiO₂ on Ge(001), by the reagent"], "model": "The clean cell has 201 atoms and is 11.4 × 11.4 Å in the plane. It repeats 17 Å of Ge and 12 Å of amorphous SiO₂, with no vacuum. In the plane the Ge has r²SCAN's lattice constant (a = 5.677 Å). The film is one small, fully bonded network of about 2.2 g/cm³, which stands in for the glass. The channel's atoms with one, two and three bonds to O number 2, 5 and 0 at interface 1, and 2, 6 and 0 at interface 2. The cell is one of 48 networks that were annealed by switching bonds under a model of springs, with four H atoms on chosen sorts of site. The learned potential PET-MAD relaxed the lowest, and r²SCAN chose among eight for a low energy, a clean gap, a small field in the channel and a usual density. The cell was aged until 47 anneals and pushes with PET-MAD proposed nothing that r²SCAN put 0.01 eV lower. r²SCAN then relaxed its atoms and its period. A real interface has many local structures, and this is only one.", "method": "Plane-wave PAW DFT in our DFT code, with waves that fade out about a cutoff of 510 eV and end at 561, the one k-point (¼, ¼, ¼) and 0.01 eV of Gaussian smearing. A model of springs sketched routes for this step, with its possible partners and the sides from which they meet. A learned potential followed those, and proposed 4 routes. The meta-GGA r²SCAN took a single point at each one's top, and relaxed the ends of each, with all atoms free in a fixed lattice. It ran a climbing-image nudged elastic band of five inner images on 2 of them, and the one with about the lowest top is given, with a preference for the named bonds and for low ends. The screened hybrid HSE06 then relaxed that route's ends and band again. The values in the double range-separated hybrid HISS are single points on HSE06's structures. The values in r²SCAN+rVV10 and the GGA RPBE are single points on r²SCAN's structures. The periodic images of each stage's fitted dipole are removed by this study's own model of layered dielectrics. Every functional's start, top and end were solved with a search for lower electronic states. This is one step at one site of one model, and another mechanism can be lower. The energies have no vibrations, tunnelling or temperature.", "known_errors": "Against 10 measured activation energies of H₂'s reaction with dangling bonds and of the H's loss, with zero-point terms, HSE06 was 0.35 eV off on average (16% of their size). That missed our marks, but beat predicting no change between like cases. The others' mean misses were: HISS 0.36 eV (17%), r²SCAN 0.39 eV (18%). At the Si and Ge of a channel, its barriers counted from H₂ in the gas were on average 0.33 eV too low (21%), and its energies to free an H atom 0.48 eV too high (18%). Some of the measured barriers count from H₂ dissolved in the oxide, which could move that first error by 0.1 eV (6%) either way. Those are all in Si, SiGe, SiC or SiO₂, and no other material's, passivant's or step's energy was checked. In 162 cases drawn at random, a wider search from another seed found a top over 0.1 eV lower in r²SCAN for 11, by up to 1.05 eV (65% of its barrier). In 124 cases, VASP's r²SCAN barrier on the same structures differed by 0.01 eV on average (0.9%). A site alone was relaxed once from the clean stack's structure, with no search for lower forms. ", "notes": ["In HSE06 and r²SCAN an atom over 5 Å away moves by over 0.4 Å between the ends, so the energies may include a change in the stack itself.", "In HSE06 the path passes a well of at least 0.50 eV, so it is more than one step, and only one of its tops was climbed.", "In r²SCAN the path passes a well of at least 0.39 eV, so it is more than one step, and only one of its tops was climbed."], "conventions": "The reaction energy is the end's less the start's. Each is this route's own local minimum, with the reactants or the products side by side, and their lowest form can lie well under it. Atoms keep their numbers in the clean stack, but for added ones and the site's own H, which follow those, and z runs across the layers. Each near atom is given in one periodic image, so a bond may cross the cell's edge. An IAO charge is an atom's charge in our DFT code's intrinsic atomic orbitals.", "bonds_in_HSE06": {"broken": ["Ge93–Si115", "O202–H204"], "formed": ["Ge93–H204", "Si115–O202"]}, "barrier_eV": {"HSE06": 1.11, "HISS": 1.01, "r²SCAN": 1.05, "r²SCAN+rVV10": 1.06, "RPBE": 1.45}, "reverse_barrier_eV": {"HSE06": 1.39, "HISS": 1.58, "r²SCAN": 1.35, "r²SCAN+rVV10": 1.33, "RPBE": 1.14}, "reaction_energy_eV": {"HSE06": -0.28, "HISS": -0.57, "r²SCAN": -0.3, "r²SCAN+rVV10": -0.27, "RPBE": 0.31}, "eV over the neutral site alone and H₂O in the gas": {"start": {"HSE06": -0.19, "HISS": -0.23, "r²SCAN": -0.42, "r²SCAN+rVV10": -0.63, "RPBE": 0.09}, "top": {"HSE06": 0.91, "HISS": 0.79, "r²SCAN": 0.62, "r²SCAN+rVV10": 0.43, "RPBE": 1.54}, "end": {"HSE06": -0.48, "HISS": -0.79, "r²SCAN": -0.72, "r²SCAN+rVV10": -0.9, "RPBE": 0.4}}, "agreement_of_the_functionals": {"spread_of_the_barrier": "0.44 eV, or 40% of HSE06's barrier", "all_give_the_reaction_energy_one_sign": false}, "paths": {"HSE06": {"distance_along_it_angstrom": [0.0, 2.26, 4.55, 6.36, 8.12, 9.63, 11.12], "uncorrected_energy_eV": [0.0, 0.21, 0.65, 0.15, 1.12, -0.07, -0.29], "lengths_angstrom": {"Ge93–Si115": [2.49, 2.5, 2.68, 3.22, 3.61, 3.68, 3.53], "Ge93–H204": [4.71, 3.64, 2.39, 2.45, 1.84, 1.5, 1.53], "Si115–O202": [3.5, 2.87, 1.92, 1.65, 1.73, 1.62, 1.64], "O202–H204": [0.96, 0.96, 1.0, 1.7, 1.05, 2.34, 2.38]}}, "r²SCAN": {"distance_along_it_angstrom": [0.0, 2.07, 4.04, 6.17, 7.87, 9.53, 11.01], "uncorrected_energy_eV": [0.0, 0.18, 0.57, 0.19, 1.06, -0.15, -0.3], "lengths_angstrom": {"Ge93–Si115": [2.49, 2.5, 2.57, 3.22, 3.56, 3.66, 3.54], "Ge93–H204": [4.66, 3.71, 2.55, 2.45, 1.85, 1.5, 1.53], "Si115–O202": [3.41, 2.97, 2.15, 1.66, 1.73, 1.62, 1.64], "O202–H204": [0.96, 0.96, 0.98, 1.7, 1.05, 2.39, 2.38]}}}, "hydrogen's_vibrations_in_r²SCAN": {"moving_atoms_with_all_others_held": ["H204"], "harmonic_modes_per_cm": {"start": [391, 1130, 3689], "top": [506, 1146, 2195], "end": [582, 896, 2100]}, "note": "The top's unstable mode needs atoms that are held here, so it isn't among these, and the top's zero-point term keeps a mode too many.", "zero_point_energy_to_add_eV": {"barrier": {"H": -0.085, "D": -0.06}, "reverse_barrier": {"H": 0.017, "D": 0.012}, "reaction_energy": {"H": -0.101, "D": -0.072}}}, "rates": {"about": "Estimates as (kT/h) exp(−barrier/kT), with any zero-point term above, and with no entropy or tunnelling. They are for atoms that already lie as at that end, so the supply of a reactant isn't in them. A barrier under 0.15 eV has none, nor has a path with no top between its ends, or an end that is held or that lies over a dip. The isotope ratio is from the harmonic partition functions of the modes above. An error of 0.1 eV is a factor of 18 at 125 °C, and of 6 at 400 °C.", "forward at 125 °C": {"log10_per_second": {"HSE06": -0.1, "HISS": 1.2, "r²SCAN": 0.7, "r²SCAN+rVV10": 0.6, "RPBE": -4.4}, "spread_in_decades": 5.6, "rate_over_that_with_D_for_every_moving_H": 2.1}, "forward at 400 °C": {"log10_per_second": {"HSE06": 5.5, "HISS": 6.2, "r²SCAN": 5.9, "r²SCAN+rVV10": 5.8, "RPBE": 2.9}, "spread_in_decades": 3.3, "rate_over_that_with_D_for_every_moving_H": 1.5}, "reverse at 125 °C": {"log10_per_second": {"HSE06": -4.9, "HISS": -7.3, "r²SCAN": -4.4, "r²SCAN+rVV10": -4.1, "RPBE": -1.7}, "spread_in_decades": 5.6, "rate_over_that_with_D_for_every_moving_H": 0.9}, "reverse at 400 °C": {"log10_per_second": {"HSE06": 2.6, "HISS": 1.2, "r²SCAN": 2.9, "r²SCAN+rVV10": 3.1, "RPBE": 4.5}, "spread_in_decades": 3.3, "rate_over_that_with_D_for_every_moving_H": 0.9}}, "electrons_in_HSE06": {"gap of Ge, eV": 0.67, "start": {"iao_charges": {"O202": -0.78, "H203": 0.41, "H204": 0.4, "Si115": 1.52, "Ge93": 0.38}}, "top": {"iao_charges": {"O202": -0.67, "H203": 0.4, "H204": 0.3, "Si115": 1.83, "Ge93": 0.19}, "localised orbitals over the valence edge of Ge": [{"eV": -0.47, "spin": "both", "filling": 1.0, "largest_shares": {"Ge93": 0.23, "H204": 0.1, "Ge82": 0.09, "Ge87": 0.06}}]}, "end": {"iao_charges": {"O202": -0.84, "H203": 0.4, "H204": -0.08, "Si115": 1.81, "Ge93": 0.62}}}, "ends_in_HSE06": {"start": [{"atom": "O202", "bonds_angstrom": {"H203": 0.96, "H204": 0.96}, "bond_angles_degrees": [105.1]}, {"atom": "H203", "bonds_angstrom": {"O202": 0.96}}, {"atom": "H204", "bonds_angstrom": {"O202": 0.96}}, {"atom": "Si115", "bonds_angstrom": {"O173": 1.596, "O189": 1.603, "O141": 1.604, "Ge93": 2.488}, "bond_angles_degrees": [104.4, 105.7, 110.5, 111.4, 111.6, 113.4]}, {"atom": "Ge93", "bonds_angstrom": {"O195": 1.811, "Si115": 2.488, "Ge82": 2.489, "Ge87": 2.546}, "bond_angles_degrees": [97.4, 104.9, 106.3, 109.8, 113.9, 123.8]}], "end": [{"atom": "O202", "bonds_angstrom": {"H203": 0.962, "Si115": 1.637}, "bond_angles_degrees": [121.4]}, {"atom": "H203", "bonds_angstrom": {"O202": 0.962}}, {"atom": "H204", "bonds_angstrom": {"Ge93": 1.527}}, {"atom": "Si115", "bonds_angstrom": {"O173": 1.594, "O189": 1.594, "O141": 1.602, "O202": 1.637}, "bond_angles_degrees": [106.0, 107.4, 110.0, 110.2, 110.9, 112.2]}, {"atom": "Ge93", "bonds_angstrom": {"H204": 1.527, "O195": 1.803, "Ge87": 2.433, "Ge82": 2.45}, "bond_angles_degrees": [92.1, 107.9, 108.9, 110.2, 117.7, 119.7]}]}, "near_atoms_in_HSE06_angstrom": {"start": {"H204": [-1.44, -0.1, 3.2], "O202": [-1.38, -0.35, 2.27], "H203": [-2.29, -0.44, 1.98], "Ge93": [0.33, -0.69, -1.13], "Si115": [1.39, 0.85, 0.51], "O195": [-0.7, -1.83, -0.16], "O173": [2.73, 1.36, -0.18], "O154": [1.15, -2.41, 1.72], "O141": [1.72, 0.1, 1.89], "O176": [-2.91, 1.54, -0.16], "Si109": [-0.17, -2.89, 0.94], "Ge82": [-1.07, 0.46, -2.84], "Si108": [2.26, -1.38, 2.21], "O189": [0.44, 2.07, 0.94], "Ge90": [-2.28, 2.22, -1.69], "O152": [-1.12, 3.43, -1.08], "O139": [-1.81, 3.08, 1.76], "O160": [3.62, -1.56, 1.38], "Si126": [-3.15, 2.46, 1.14], "O196": [-1.28, -3.39, 1.98], "Si102": [-0.28, 2.86, 2.13], "Ge94": [3.37, 2.17, -1.63], "Ge87": [1.64, -2.18, -2.72], "O136": [0.31, -4.21, 0.13], "O174": [-0.17, 2.17, 3.59], "O134": [-3.83, 1.61, 2.34], "Ge86": [4.58, 0.5, -2.88], "O171": [4.63, -2.58, -1.15], "O158": [-1.15, -3.12, 4.6], "O163": [-0.49, -0.7, 5.57], "O201": [-3.47, -3.31, 3.31], "Si121": [-3.75, 2.07, 3.89], "Si105": [-1.08, 2.43, 4.9], "O159": [-2.43, 1.56, 4.66]}, "top, those over 0.1 Å from the start": {"H204": [0.0, 0.0, 0.0], "O202": [-0.2, 0.73, 0.73], "H203": [-1.05, 1.19, 0.45], "Ge93": [0.36, -1.13, -1.42], "Si115": [1.39, 1.33, 1.02], "O195": [-0.89, -2.12, -0.38], "O173": [2.25, 1.35, -0.3], "O154": [0.96, -2.11, 1.58], "O141": [1.9, 0.28, 2.09], "O176": [-2.6, 1.59, -0.01], "Si109": [-0.26, -2.91, 0.87], "Ge82": [-1.07, 0.23, -2.95], "Si108": [2.21, -1.3, 2.16], "O189": [1.07, 2.74, 1.66], "Ge90": [-2.18, 2.06, -1.73], "O152": [-0.87, 3.14, -1.2], "O139": [-1.53, 3.37, 1.57], "O160": [3.54, -1.56, 1.3], "Si126": [-2.91, 2.59, 1.24], "Si102": [-0.21, 3.31, 2.45], "Ge94": [3.24, 2.05, -1.61], "Ge87": [1.6, -2.51, -2.98], "O136": [0.33, -4.27, 0.25], "O174": [-0.46, 2.39, 3.74], "O134": [-3.33, 1.66, 2.49], "Ge86": [4.46, 0.37, -2.89], "O171": [4.54, -2.68, -1.23], "O158": [-1.19, -3.02, 4.64], "O163": [-0.54, -0.61, 5.61], "Si121": [-3.66, 2.13, 4.01], "Si105": [-1.18, 2.57, 5.17], "O159": [-2.55, 1.72, 5.1]}, "end, those over 0.1 Å from the start": {"H204": [1.63, -0.58, -0.92], "O202": [-0.01, 0.87, 0.02], "H203": [-0.88, 0.91, 0.43], "Ge93": [0.35, -1.12, -1.54], "Si115": [1.34, 1.27, 0.85], "O195": [-0.68, -1.88, -0.26], "O173": [2.58, 1.37, -0.14], "O154": [1.13, -2.33, 1.67], "O141": [1.62, 0.2, 2.01], "O176": [-2.8, 1.57, -0.05], "Ge82": [-1.06, 0.33, -2.92], "Si108": [2.21, -1.28, 2.19], "O189": [1.05, 2.65, 1.6], "Ge90": [-2.25, 2.09, -1.68], "O152": [-1.14, 3.38, -1.2], "O139": [-1.54, 3.25, 1.54], "O160": [3.57, -1.4, 1.33], "Si126": [-2.96, 2.55, 1.22], "O196": [-1.3, -3.24, 1.99], "Si102": [-0.2, 3.21, 2.4], "Ge94": [3.31, 2.07, -1.6], "Ge87": [1.58, -2.6, -3.02], "O174": [-0.45, 2.32, 3.72], "O134": [-3.39, 1.66, 2.5], "Ge86": [4.47, 0.36, -2.9], "O171": [4.45, -2.61, -1.21], "O158": [-1.2, -2.96, 4.61], "O163": [-0.52, -0.57, 5.6], "O201": [-3.52, -3.19, 3.28], "Si121": [-3.66, 2.17, 4.01], "Si105": [-1.16, 2.59, 5.14], "O159": [-2.55, 1.76, 5.1]}}, "other_routes_in_r²SCAN": ["Its top lies 0.09 eV over the given one's."], "run_times": ["r²SCAN relaxation in our DFT code (201 atoms): 65 s on 16 vCPUs (AMD EPYC).", "r²SCAN single point with a search for lower states in our DFT code, 5 runs (200 to 203 atoms): 143 to 525 s each on 16 vCPUs (AMD EPYC, Intel Xeon).", "sketches of the reaction's routes from a model of springs: 4 s on 2 vCPUs (AMD EPYC).", "searches for saddles and their ends with a learned potential, and not DFT (203 atoms): 51 s on one shared H100.", "r²SCAN single point in our DFT code, 4 runs (203 atoms): 67 to 208 s each on 16 vCPUs (AMD EPYC, Intel Xeon).", "r²SCAN relaxation of a reaction's end in our DFT code, 8 runs (203 atoms): 128 to 432 s each on 16 vCPUs (AMD EPYC, Intel Xeon).", "r²SCAN elastic band in our DFT code, 2 runs (203 atoms): 5,844 to 7,175 s each on 16 vCPUs (Intel Xeon).", "r²SCAN relaxation of a reaction's end in our DFT code (200 atoms): 13 s on one H100.", "HSE06 relaxation in our DFT code (201 atoms): 404 s on 16 vCPUs (AMD EPYC).", "HSE06 single point with a search for lower states in our DFT code (201 atoms): 45 s on one H200.", "HSE06 relaxation of a reaction's end in our DFT code, 2 runs (203 atoms): 393 to 520 s each on 16 vCPUs (AMD EPYC, Intel Xeon).", "HSE06 elastic band in our DFT code (203 atoms): 5,680 s on 32 vCPUs (Intel Xeon).", "HSE06 single point with a search for lower states in our DFT code, 3 runs (203 atoms): 820 to 825 s each on 32 vCPUs (AMD EPYC).", "HSE06 relaxation of a reaction's end in our DFT code (200 atoms): 19 s on one H100.", "HSE06 single point with a search for lower states in our DFT code (200 atoms): 40 s on one H100.", "HISS single point with a search for lower states in our DFT code, 3 runs (203 atoms): 797 to 2,061 s each on 32 vCPUs (AMD EPYC, Intel Xeon).", "HISS single point with a search for lower states in our DFT code (201 atoms): 64 s on one H200.", "HISS single point with a search for lower states in our DFT code (200 atoms): 54 s on one H100.", "RPBE single point with a search for lower states in our DFT code, 4 runs (201 to 203 atoms): 105 to 206 s each on 16 vCPUs (AMD EPYC, AMD EPYC 9755, Intel Xeon).", "RPBE single point with a search for lower states in our DFT code (200 atoms): 12 s on one H100.", "r²SCAN+rVV10 single point with a search for lower states in our DFT code, 4 runs (201 to 203 atoms): 149 to 359 s each on 16 vCPUs (AMD EPYC, AMD EPYC 9755, Intel Xeon).", "r²SCAN+rVV10 single point with a search for lower states in our DFT code (200 atoms): 16 s on one H100.", "r²SCAN displacements of hydrogen in our DFT code, 3 runs (203 atoms): 284 to 298 s each on 16 vCPUs (Intel Xeon 6975P-C)."]}